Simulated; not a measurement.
{"formula": "CeAuAl", "space_group": "Pnma", "property": "magnetic ground state among collinear orders", "method": {"name": "r²SCAN", "program": "dft", "known_error": "On compounds of Ce, Yb and the actinides in our tests, it told rightly whether a magnet has a net moment or is an antiferromagnet in 29 of 41, and gave moments to 30 of 43 that have no magnetic order."}, "notes": ["The moments are spins alone, and a site's is that within a sphere whose radius is about 0.4 of its atom's shortest bond.", "The values with spin–orbit coupling rest on a further run, with no atom moved and the spins started along c. All the others leave it out. A small change in Ce's spin doesn't show that the coupling matters little.", "The polarisation is averaged over about 0.1 eV.", "r²SCAN leaves the 4f electron of trivalent Ce at the Fermi level, which can make an insulator a metal. A partly filled 4f shell has several states in r²SCAN, and a calculation can end in one that is up to 0.1 eV per atom above the lowest.", "r²SCAN can give a metal moments that are too large, or that the real one lacks, and can choose the wrong order.", "The moment on Ce is the spin alone, without the orbital moment, which opposes the spin and is usually larger."], "caution": "Some of these results are doubtful; see the notes after them.", "values": {"magnetic_order": "ferromagnetic", "kind_of_order_is_decided_in_this_method": false, "net_moment_μB_per_formula_unit": 1.2, "magnetisation_T": 0.21, "site_moments_μB": {"Ce": 1.0}, "spin_polarisation_at_fermi_level_percent": 10, "with_spin_orbit": {"sizes_of_spin_moments_μB": {"Ce": 0.97}, "net_spin_moment_μB_per_formula_unit": 1.15}, "without_it_on_the_same_k_points": {"sizes_of_spin_moments_μB": {"Ce": 1.0}, "net_spin_moment_μB_per_formula_unit": 1.21}, "list_of_orders": [{"order": "parallel spins", "energy_meV_per_magnetic_atom": 0}, {"order": "spins opposed in half of the Ce–Ce pairs at 3.80 Å, half at 3.88 Å and all at 4.60 Å", "energy_meV_per_magnetic_atom": 0.4}, {"order": "spins opposed in half of the Ce–Ce pairs at 3.80 Å, half at 3.88 Å and none at 4.60 Å", "energy_meV_per_magnetic_atom": 0.5}, {"order": "spins opposed in none of the Ce–Ce pairs at 3.80 Å, half at 3.88 Å and none at 4.60 Å", "energy_meV_per_magnetic_atom": 0.7}, {"order": "spins opposed in all of the Ce–Ce pairs at 3.80 Å, none at 3.88 Å and none at 4.60 Å", "energy_meV_per_magnetic_atom": 3.3}]}, "structure": {"cell": {"a": 7.574, "b": 4.596, "c": 7.733}, "sites": [["Ce", "4c", 0.0099, 0.25, 0.1954], ["Au", "4c", 0.2978, 0.25, 0.9084], ["Al", "4c", 0.172, 0.25, 0.5815]], "relaxed_in": "r²SCAN", "starting_structure": "a calculated one from the Materials Project"}, "measured": ["The measured magnetic order is antiferromagnetic, by magnetic susceptibility and resistivity, at low temperature (Menon and Malik, Physical Review B, 1995).", "A real order can be non-collinear, or repeat over a longer distance than any of the few arrangements that are calculated."], "ground_state": {"method": "r²SCAN", "program": "dft", "energy_above_hull_meV_per_atom": 0}, "notes_on_the_results": {"notes": ["By their coarse meshes of k-points, the list's energies can be several meV off.", "Learned potentials relaxed some other structures of this formula and put them higher, and DFT didn't calculate them, so one may still be lower.", "The magnetic order is undecided, since the lowest states are too close to rank with confidence. One of them has opposed spins and no net moment, and the values are for another.", "This is the lowest state found from 12 collinear starts. The list's distances and energies, per Ce, are from rougher runs with fewer k-points, on the structure relaxed from parallel spins. With the full k-points, and relaxed only where that promised a gain, the best other state lies 0.9 meV per Ce higher. The list leaves out further states, from +1.2 up."]}}